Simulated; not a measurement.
{"formula": "AgZn(SO4)2", "space_group": "C2/m", "property": "Bader charges", "method": {"name": "r²SCAN, with Bader's analysis of the density", "program": "our DFT code", "known_error": "In our tests on over 100 crystals, our DFT code's and VASP's mean charges of an element differed by 0.01 e in the median, and by about 0.3 e at most, in perchlorates, where our DFT code's match a calculation with all the electrons."}, "notes": ["Sites are numbered by element in the order of the structure's list, and are given only where an element's atoms differ by 0.05 e or more.", "A Bader charge is not an oxidation state: in a salt it's usually smaller, and in an alloy it also counts how the atoms share the space.", "Our own script averages the atoms' charges, and gives any maximum of the density on a bond between two like atoms of a non-metal or metalloid to those atoms.", "The remaining notes are on the crystal's structure and ground state.", "r²SCAN can choose the wrong magnetic order, or give one to a crystal that really has none."], "caution": "The crystal's structure or ground state is in some doubt; see the notes after the results.", "values": {"mean_charges_e": {"Ag": 1.17, "Zn": 1.52, "S": 4.09, "O": -1.36}, "charges_of_unlike_sites_e": {"O1": -1.39, "O2": -1.3, "O3": -1.37}, "mean_basin_volumes_Å3": {"Ag": 15.7, "Zn": 8.6, "S": 3.5, "O": 14.3}}, "structure": {"cell": {"a": 8.066, "b": 5.295, "c": 6.884, "beta": 92.79}, "sites": [["Ag", "2a", 0, 0, 0], ["Zn", "2c", 0, 0, 0.5], ["S", "4i", 0.3478, 0, 0.2678], ["O", "4i", 0.2392, 0, 0.4307], ["O", "4i", 0.2575, 0, 0.075], ["O", "8j", 0.0443, 0.2711, 0.7226]], "relaxed_in": "r²SCAN", "starting_structure": "a calculated one, made by putting other elements into a structure from the Materials Project or the Crystallography Open Database and relaxing it with the learned potential PET-OMat"}, "ground_state": {"method": "r²SCAN", "program": "our DFT code", "energy_above_hull_meV_per_atom": 7, "magnetic_order": "antiferromagnetic"}, "notes_on_the_results": {"notes": ["The remaining notes are on the crystal's structure and ground state.", "Without a U, the gap in r²SCAN of a compound with moments on an open d shell can be several times too narrow."]}, "run_times": {"this_property": ["Our DFT code, r²SCAN single point with Bader charges (24 atoms, 294 k-points, spin-polarised): 74 s on 16 vCPUs (AMD EPYC)."]}}